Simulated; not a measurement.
{"step": "TaHI4* → TaI4* + H*", "face": "Al₃Ta(110)", "about": "Part of a network of reactions for the thermal atomic layer deposition of Al3Ta on itself. The slab was cut from the crystal at rev-vdW-DF2's lattice (a = 3.846, c = 8.550 Å), and is 8.1 Å thick, with its lowest 57% of atoms held and Al outermost. In rev-vdW-DF2 it had the lowest surface energy of 23 endings of 9 low-index faces that aren't polar, each in its smallest cell, at chemical potentials midway between those of the film's equilibria with its two neighbouring solids. In rev-vdW-DF2's tests of this slab with Cl, CO and an adatom, a finer k-mesh than the energies' moved an energy of adsorption by up to 0.01 eV (0.7%), a wider cell (where the site was the same) by 0.01 eV (0.6%), and more held layers by 0.04 eV (2.3%), where the percentages are of those energies' mean size.", "method": "Plane-wave PAW DFT in our DFT code. rev-vdW-DF2 made the structures and vibrations, from starts that learned potentials proposed, and r²SCAN+rVV10, optB88-vdW and RPBE are single points on those structures. optB88-vdW is close kin to rev-vdW-DF2, so their agreement shows little, and RPBE has no dispersion, so it binds large fragments too weakly. A star marks what is adsorbed. Each fragment is alone in its cell on a clean face, where a film that grows is crowded and rough. Energies are electronic, with no zero-point energy unless they say so. The slab is Al66Ta18, with its lowest 48 atoms held, in a cell of 1.40 nm² by 25 Å, with a dipole correction. Its k-mesh is 2×2 shifted for structures and 3×3 for energies, which are extrapolated from a Gaussian smearing of 0.2 eV. Each energy had a search for lower electronic states. rev-vdW-DF2's also tested for a magnet, and the other methods have spin only where it found one. Wavenumbers are with the slab held still, so by the reduced mass the stretch of a bond to one of its atoms is too low, by up to about half where that atom is much the lighter. Reactants and products are each at their lowest found, and apart, from runs that aren't among those timed here. Atoms count as bonded within 1.22 times the sum of their covalent radii plus 0.1 Å, and hollows of different stacking aren't told apart.", "search": "The learned potential PET-MAD began 18 scans and 40 guesses with the bonds half made, and refined the lowest, which it also tried at 24 other places. Another learned potential climbed from 32 copies of the lowest tops. DFT tried 3 of the lowest paths, and a lower one may exist. Moves between sites and conformers are taken to be faster than the step. One calculator jumped between all these structures, which is the likely cause of any warning on its trajectory's energy.", "known_errors": ["Against 15 barriers of small molecules on Ru, Rh, Ir and NiAl, derived from measurements (three are those of functionals that match molecular beams, one of them RPBE), the mean absolute error was 0.41 eV (46% of the mean size) in rev-vdW-DF2, 0.50 (55%) in r²SCAN+rVV10, 0.35 (39%) in optB88-vdW and 0.16 (18%) in RPBE. On average rev-vdW-DF2 put the 7 from the gas 0.56 eV (77%) too low, the 5 splittings on the surface 0.29 eV (31%) too low and the 3 recombinations 0.28 eV (22%) too high. In rev-vdW-DF2, 29 differences between them of over 0.2 eV (0.87 on average) were 58% off, and 86% had the right sign. So rev-vdW-DF2 missed our pass mark (0.2 eV and 25%, with differences under 50% off and 85% right in sign). RPBE met it. Trends between faces are barely tested. No measured case had a halogen, a precursor or a large ligand, or was on Mo or a silicide.", "In all 26 whole reactions that were checked against tabulated enthalpies (of metal halides, carbonyls and RuO₄), all four methods put the way from the gaseous precursor to the film too far uphill, by a mean 1.6 to 1.9 eV a molecule (47% to 57% of the mean size). Their spread doesn't show this error, and how it's shared among the steps is unknown.", "A random 162 steps were searched again on PET-MAD alone, about three times as hard and from another seed. In rev-vdW-DF2 its top was over 0.1 eV lower (about 14% of a typical barrier) in 24, and that much higher in 11. Only 10 of the lower ones were converged saddles that lead to the products, and those were at most 0.5 eV lower.", "As a test of the program alone, VASP made r²SCAN+rVV10 single points on the same structures for 1099 steps of smaller fragments without spin. Its barriers differed from our DFT code's by a mean 0.004 eV (0.6% of their mean size), and by at most 0.03."], "outcome": "The top is a saddle that was converged on DFT's forces, with a negative curvature along its mode. DFT relaxations from its two sides gave the structures before and after it. Those could stop at 0.05 eV/Å, so either may be a shelf and no true minimum.", "top_above_the_reactants_eV": {"rev-vdW-DF2": 0.49, "r²SCAN+rVV10": 0.54, "optB88-vdW": 0.5, "RPBE": 0.53, "range": "0.05 eV, 10% of their mean size (0.05 eV without RPBE)"}, "reaction_energy_eV": {"rev-vdW-DF2": 0.18, "r²SCAN+rVV10": 0.21, "optB88-vdW": 0.18, "RPBE": 0.14, "range": "0.07 eV, 39% of their mean size (0.03 eV without RPBE)", "signs": "agree"}, "rates": {"about": "By transition-state theory, at kT/h over the highest in free energy of the top and the two sides, with no tunnelling, diffusion or count of equivalent paths. Where two fragments meet, a constant is per site, and is to be multiplied by both coverages. The adsorbate's atoms vibrate harmonically on a rigid slab, with imaginary modes and those under 50 cm⁻¹ raised to that, which understates the entropy of what is loosely bound.", "°C": [200, 300, 400], "forward": {"rev-vdW-DF2_zero_point_change_to_the_top_eV": -0.08, "rev-vdW-DF2_prefactor_over_the_top_at_300_°C_per_s": "2.8e+12", "log10_rate_constant_per_s": {"rev-vdW-DF2": [8.0, 8.8, 9.4], "r²SCAN+rVV10": [7.5, 8.4, 9.1], "optB88-vdW": [7.9, 8.7, 9.3], "RPBE": [7.6, 8.5, 9.1], "range": [0.5, 0.4, 0.3], "range_without_RPBE": [0.5, 0.4, 0.3]}}, "backward": {"rev-vdW-DF2_zero_point_change_to_the_top_eV": -0.02, "rev-vdW-DF2_prefactor_over_the_top_at_300_°C_per_s": "3.6e+12", "log10_rate_constant_per_s": {"rev-vdW-DF2": [9.5, 10.0, 10.4], "r²SCAN+rVV10": [9.3, 9.9, 10.3], "optB88-vdW": [9.4, 10.0, 10.4], "RPBE": [8.6, 9.4, 9.9], "range": [0.9, 0.6, 0.5], "range_without_RPBE": [0.2, 0.1, 0.1]}}}, "in_rev-vdW-DF2": {"apart": {"TaHI4*": "Ta to 3 Al and 1 Ta; H to 1 Ta; I to 1 Al (×4)", "TaI4*": "Ta to 4 Al and 1 Ta; I to 2 Al (×2); I to 1 Al (×2)", "H*": "H to 2 Al"}, "along_the_path": {"before": {"eV_against_the_top_on_the_structures_mesh": -0.41, "parting_Ta1–H2_Å": 1.83, "bonded": "Ta to 5 Al and 1 Ta; H to 1 Al; I to 2 Al; I to 1 Al (×3)"}, "top": {"eV_against_the_top_on_the_structures_mesh": 0.0, "parting_Ta1–H2_Å": 2.56, "bonded": "Ta to 5 Al and 1 Ta; H to 2 Al; I to 2 Al; I to 1 Al (×3)"}, "after": {"eV_against_the_top_on_the_structures_mesh": -0.18, "parting_Ta1–H2_Å": 3.54, "bonded": "Ta to 4 Al and 1 Ta; H to 2 Al; I to 1 Al (×3); I to 2 Al"}}, "at_the_top": {"bonds_to_the_slab_Å": {"Ta1–Ta(s)": [2.7], "Ta1–Al(s)": [2.76, 2.87, 3.07, 3.11, 3.4], "H2–Al(s)": [1.8, 1.91], "I3–Al(s)": [2.91, 3.17], "I4–Al(s)": [2.8], "I5–Al(s)": [2.73], "I6–Al(s)": [2.75]}, "own_bonds_Å": {"Ta1–I3": 2.93, "Ta1–I4": 2.92, "Ta1–I5": 3.08, "Ta1–I6": 2.99}, "bader_charge_e": -2.61, "bader_charges_e": {"Ta1": 0.6, "H2": -0.9, "I3": -0.55, "I4": -0.57, "I5": -0.6, "I6": -0.59}, "work_function_eV": {"clean": 4.01, "with_it": 4.57}, "d_band_centre_of_the_bonded_atoms_when_clean_eV": 0.47, "largest_move_of_a_slab_atom_Å": 0.4, "wavenumbers_cm-1": "192i 27 36 44 51 67 76 78 84 88 95 100 111 126 135 242 784 1148", "structure_Å": "Ta1 0.00 0.00 1.42; H2 2.14 1.13 0.59; I3 2.50 -1.05 2.55; I4 -2.44 1.07 2.61; I5 1.02 2.45 2.99; I6 -1.20 -2.37 2.79; Ta(s) -0.47 -0.02 -1.24; Al(s) 2.27 -0.01 -1.11; Al(s) 0.92 -2.23 0.07; Al(s) -1.79 2.12 0.10; Al(s) -1.86 -2.13 0.13; Al(s) 0.95 2.45 0.26; Al(s) 3.64 2.16 0.00; Al(s) 3.65 -2.09 0.09"}}, "run_times": ["a search for a fragment's poses with the learned potential PET-MAD (90 atoms): 503 s on 16 vCPUs (AMD EPYC).", "a search for a step's saddles with the learned potential PET-MAD (90 atoms): 424 s on 16 vCPUs (AMD EPYC).", "rev-vdW-DF2 search for a saddle and its ends in our DFT code, with the learned potential PET-MAD choosing the steps, 2 runs (90 atoms): 1,314 to 5,994 s each on 16 vCPUs (Intel Xeon).", "rev-vdW-DF2 relaxation of a slab in our DFT code (84 atoms): 35 s on 16 vCPUs (AMD EPYC).", "rev-vdW-DF2 single point on a slab in our DFT code, with a search for lower electronic states, 3 runs (84 to 90 atoms): 18 to 604 s each on 16 vCPUs (AMD EPYC, Intel Xeon).", "r²SCAN+rVV10 single point on a slab in our DFT code, with a search for lower electronic states, 2 runs (84 to 90 atoms): 126 to 166 s each on 16 vCPUs (AMD EPYC).", "optB88-vdW single point on a slab in our DFT code, with a search for lower electronic states, 2 runs (84 to 90 atoms): 29 to 40 s each on 16 vCPUs (AMD EPYC).", "RPBE single point on a slab in our DFT code, with a search for lower electronic states, 2 runs (84 to 90 atoms): 28 to 42 s each on 16 vCPUs (AMD EPYC).", "searches for saddles and their ends with a learned potential, and not DFT (90 atoms): 8 s on one shared H100.", "rev-vdW-DF2 force constants of an adsorbate by finite differences in our DFT code (90 atoms): 446 s on 16 vCPUs (AMD EPYC)."]}